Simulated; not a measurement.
{"formula": "UNi2In", "space_group": "Fm-3m", "property": "Bader charges", "method": {"name": "r²SCAN, with Bader's analysis of the density", "program": "our DFT code", "known_error": "In our tests on over 100 crystals, our DFT code's and VASP's mean charges of an element differed by 0.01 e in the median, and by about 0.3 e at most, in perchlorates, where our DFT code's match a calculation with all the electrons."}, "notes": ["A Bader charge is not an oxidation state: in a salt it's usually smaller, and in an alloy it also counts how the atoms share the space.", "Our own script averages the atoms' charges, and gives any maximum of the density on a bond between two like atoms of a non-metal or metalloid to those atoms.", "Electrons between the atoms, as in an electride, count as an atom's unless the density has a maximum there.", "The values leave out spin–orbit coupling.", "The remaining notes are on the crystal's structure and ground state.", "A partly filled 5f shell has several states in r²SCAN, and a calculation can end in one that is up to 0.1 eV per atom above the lowest, with another gap and another ranking of the magnetic orders. In our tests, r²SCAN's volumes for metals with moments on uranium ran from 4% too small to 7% too large.", "DFT can miss strong correlation in the 5f bands of uranium, so the real states at the Fermi level may be quite different.", "r²SCAN can give a metal moments that are too large, or that the real one lacks, and can choose the wrong order."], "caution": "The crystal's structure or ground state is in some doubt; see the notes after the results.", "values": {"mean_charges_e": {"U": 1.27, "Ni": -0.66, "In": 0.04}, "mean_basin_volumes_Å3": {"U": 19.7, "Ni": 15.2, "In": 18.2}}, "structure": {"cell": {"a": 6.492}, "sites": [["U", "4a", 0, 0, 0], ["Ni", "8c", 0.25, 0.25, 0.25], ["In", "4b", 0.5, 0.5, 0.5]], "relaxed_in": "r²SCAN", "starting_structure": "a calculated one from the Materials Project"}, "ground_state": {"method": "r²SCAN", "program": "our DFT code", "energy_above_hull_meV_per_atom": 103, "magnetic_order": "antiferromagnetic"}, "notes_on_the_results": {"notes": ["The remaining notes are on the crystal's structure and ground state.", "The ground state's moments on uranium are the spins alone, without the orbital moments that spin–orbit coupling brings. The real moments on uranium, and their order, may be quite different, and in many such metals they vanish.", "In its magnetic order, a distortion strains the crystal by up to 1.0%, which is averaged out in the structure that is given."]}, "run_times": {"this_property": ["Our DFT code, r²SCAN single point with Bader charges (8 atoms, 640 k-points, spin-polarised): 85 s on 4 vCPUs (AMD EPYC)."]}}